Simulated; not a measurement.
{"formula": "CsMnNpS3", "space_group": "P2_1/m", "property": "refractive index and optical absorption", "method": {"name": "r²SCAN+rVV10 by independent particles, moved to HSE06's gap, without excitons, local fields, phonons or spin–orbit coupling", "program": "dft", "known_error": "We have no test on magnets, and in our tests on 54 other crystals with direct gaps over 1.2 eV, it missed the refractive index measured below the gap by 3% on average."}, "notes": ["In a magnet one shift for all transitions is crude, and those within an ion's own shell, which colour many such crystals, are missing. With Np, spin–orbit coupling could lower the edge by anything from almost nothing to about 1.2 eV, and no value from this spectrum is corrected for that. If p, d or f levels of Np form a band edge, spin–orbit coupling mixes them, which can brighten a weak or forbidden transition, though not one that parity forbids, and can shrink the spread between polarisations. r²SCAN+rVV10 misplaces the f levels of Np, so the transitions from or to them are unreliable.", "Spin–orbit coupling, which is left out, splits a partly filled f shell, and may change the gap and this spectrum markedly.", "The onsets share the error of HSE06's gap. We have no test on such magnets, and in our tests on four magnetic dioxides of actinides HSE06 missed the measured gap by 0.3 eV on average.", "The remaining notes are on the crystal's structure and ground state.", "A partly filled 5f shell has several states in r²SCAN, and a calculation can end in one that is up to 0.1 eV per atom above the lowest, with another gap and another ranking of the magnetic orders.", "The ground state's moments on neptunium are the spins alone, without the orbital moments that spin–orbit coupling brings. The real moments on neptunium, and their order, may be quite different, or they may vanish.", "r²SCAN puts the filled 5f levels of neptunium too high and the empty ones too low, so the real gap may be much wider than r²SCAN's.", "With spin–orbit coupling a gap in r²SCAN+rVV10 is usually too narrow, so it needn't be nearer the real one than the gap without.", "r²SCAN+rVV10 can choose the wrong magnetic order, or give one to a crystal that really has none."], "structure": {"cell": {"a": 9.371, "b": 4.113, "c": 9.735, "beta": 109.25}, "sites": [["Cs", "2e", 0.2073, 0.25, 0.2376], ["Mn", "2e", 0.0788, 0.25, 0.602], ["Np", "2e", 0.6692, 0.25, 0.1462], ["S", "2e", 0.126, 0.25, 0.8532], ["S", "2e", 0.53, 0.25, 0.8485], ["S", "2e", 0.8179, 0.25, 0.4605]], "relaxed_in": "r²SCAN+rVV10", "starting_structure": "a calculated one from the Alexandria database"}, "values": {"refractive_index_at_long_wavelengths": 2.33, "electronic_permittivity": 5.43, "refractive_index_at_589_nm": 2.64, "refractive_index_at_589_nm_by_polarisation": {"along b": 2.5, "at 33° from a": 2.18, "at 52° from c": 3.31}, "birefringence_at_long_wavelengths": 0.434, "birefringence_at_589_nm": 1.128, "abbe_number": null, "onset_of_direct_absorption_at_1_per_μm_eV": 1.81, "onset_above_band_gap_eV": 0.18, "onset_of_direct_absorption_at_10_per_μm_eV": 2.03, "direct_absorption_at_589_nm_per_μm": 11, "efficiency_of_an_ideal_solar_cell_0.5_μm_thick_by_direct_absorption_percent": 23.5}, "ground_state": {"method": "r²SCAN+rVV10", "program": "dft", "energy_above_hull_meV_per_atom": 28, "magnetic_order": "antiferromagnetic"}, "notes_on_the_results": {"notes": ["Every transition is moved up by 0.83 eV, which makes the least direct gap 1.81 eV, as in HSE06. The band gap in HSE06 is 1.63 eV, and without phonons nothing is absorbed between the two.", "The transition across r²SCAN+rVV10's least direct gap, at Γ, is weak: its Kane energy 2|p|²/m is 0.89 eV, as a mean over polarisations. The first transition at that point whose mean Kane energy is 1 eV or more lies 2.68 eV higher.", "Some polarisation reaches 1 per μm at 1.81 eV, and at 2.41 eV all of them do, a spread of 0.60 eV. The first polarisation lies along b and the last at 31° from a, 90° apart.", "Up to 9 eV, the mean ε₂, smoothed by 0.1 eV, has peaks of 3.5 at 2.3 eV and 4.5 at 5.1 eV.", "Light of 589 nm lies above the direct gap, so the index there is the real part of a complex one, which we haven't tested and which can change fast with the wavelength. The mean index doesn't rise from 656 nm to 486, where it is 2.92 and 2.31, so it has no Abbe number.", "Sunlight (AM1.5G) offers 24.6 mA/cm² above the band gap of 1.63 eV, of which a film 500 nm thick on a mirror, with no reflection at its front, absorbs 19.3 by direct transitions. With only the radiative loss of a perfect absorber with that gap, a film's efficiency would be 23.5%."]}, "run_times": {"this_property": ["HSE06 single point with band energies, 2 runs (12 atoms, 30 k-points, bands at 8 k-points, spin-polarised): 12 to 20 min each on 16 vCPUs (Intel Xeon).", "PBEsol+U single point, 2 runs (12 atoms, 12 k-points, spin-polarised): 15 to 68 s each on 4 vCPUs (Intel Xeon).", "PBEsol+U search for the lowest filling of the orbitals (12 atoms, 12 k-points, spin-polarised, light settings): 66 s on 4 vCPUs (Intel Xeon).", "r²SCAN+rVV10 single point with independent-particle optics, 2 runs (12 atoms, 120 k-points, spin-polarised): 2.7 min (1 k-point for the optics, 54 empty bands) and 16 min (97 empty bands, k·p interpolation between the k-points) on 16 vCPUs (Intel Xeon).", "Together these used 13 vCPU-hours."]}}